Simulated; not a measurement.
{"formula": "LiGaO2", "space_group": "Pna2_1", "property": "the elastic constants, and the bulk, shear and Young's moduli", "method": {"name": "small strains, starting from the crystal as relaxed in BLYP", "program": "our DFT code", "run_in": "BLYP", "as_run": ["Our DFT code strained the relaxed crystal, in BLYP."], "in_general": "The cell is strained slightly along each independent direction, its atoms are relaxed, and the elastic constants are read from the stresses, in the ground state's own method and magnetic order. The moduli are Hill's means for a dense polycrystal at 0 K. They say how a perfect crystal gives at first, and nothing of when it yields or breaks. Our DFT code, VASP or ABINIT gives the forces and stresses, and our own scripts fit the constants to them. Outside our DFT code they also relax the atoms, and they correct VASP's stress for its cutoff."}, "notes": ["Our DFT code strained the relaxed crystal, in BLYP."], "values": {"bulk_modulus_in_GPa": 82, "shear_modulus_in_GPa": 49, "Young's_modulus_in_GPa": 122}, "structure": {"cell": {"a": 5.5, "b": 6.472, "c": 5.134}, "sites": [["Li", "4a", 0.0827, 0.1248, 0], ["Ga", "4a", 0.0817, 0.626, -0.0039], ["O", "4a", 0.0695, 0.6132, 0.6283], ["O", "4a", 0.0923, 0.1374, 0.6059]], "relaxed_in": "BLYP", "starting_structure": "a measured one from the Crystallography Open Database"}, "notes_on_the_results": {"notes": ["Elastic constants in GPa (atoms relaxed under strains of about 1%, x along a and y in the plane of a and b): C₁₁ = 164, C₁₂ = 58.2, C₁₃ = 42.6, C₂₂ = 134, C₂₃ = 42.7, C₃₃ = 152, C₄₄ = 49.7, C₅₅ = 42.0, C₆₆ = 52.6.", "A polycrystal, by Hill's mean: bulk modulus 81.6 GPa, shear modulus 48.9 GPa, Young's modulus 122 GPa, Poisson's ratio 0.25."]}, "run_times": {"this_calculation": ["Our DFT code, BLYP relaxation in a fixed cell for the elastic constants, 6 runs (16 atoms, 96 k-points): from 10 s (5 steps) to 20 s (6 steps) on 16 vCPUs, summing to 81 s.", "Our DFT code, BLYP relaxation in a fixed cell for the elastic constants (16 atoms, 96 k-points, 1 step): 15 s on 4 vCPUs (AMD EPYC).", "Together these used 23 vCPU-minutes."]}}